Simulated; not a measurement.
{"formula": "Zr2MnIr2CuAl2", "space_group": "P-4m2", "property": "magnetic moments under pressure", "method": {"name": "r²SCAN, from cells of slightly less and more volume with the shape and atoms relaxed, at 0 K", "program": "dft", "known_error": "In our tests of r²SCAN on three strongly magnetic metals, the net moment's fall with pressure was within 12% of the measured one in two of them, but three times too small in YFe₂, and in 29 crystals whose d ln m/d ln V was 1 or more, another meta-GGA found no magnetic order in half, and typically differed by a factor of two in the rest."}, "notes": ["The values leave out spin–orbit coupling.", "The remaining notes are on the crystal's structure and ground state.", "r²SCAN can give a metal moments that are too large, or that the real one lacks, and can choose the wrong order."], "values": {"log_moment_slope_with_log_volume": 0.85, "hydrostatic_bulk_modulus_GPa": 166}, "structure": {"cell": {"a": 4.455, "c": 6.349}, "sites": [["Zr", "2g", 0, 0.5, 0.2542], ["Mn", "1a", 0, 0, 0], ["Ir", "1b", 0.5, 0.5, 0], ["Ir", "1d", 0, 0, 0.5], ["Cu", "1c", 0.5, 0.5, 0.5], ["Al", "2g", 0, 0.5, 0.7452]], "relaxed_in": "r²SCAN", "starting_structure": "a calculated one from the Open Quantum Materials Database"}, "ground_state": {"method": "r²SCAN", "program": "dft", "energy_above_hull_meV_per_atom": 76, "magnetic_order": "antiferromagnetic"}, "notes_on_the_results": {"notes": ["With 2% less and more volume (steps of 0.02 in ln V), and the shape and atoms relaxed, in the same magnetic order, the pressure changes by +3.45 and −3.17 GPa, which is a bulk modulus of 166 GPa. Each 1% of volume changes a by 0.33% and c by 0.35%.", "The integral of the spin density's size, which is 0.54 μB per atom, changes by −1.76% when squeezed and by +1.64% when stretched, so d ln m/d ln V is 0.85."]}, "run_times": {"this_property": ["r²SCAN relaxation in a fixed cell, 5 runs (16 atoms, 360 k-points, spin-polarised): from 46 s (1 step) to 1.7 min (3 steps) on 16 vCPUs (Intel Xeon), summing to 5.2 min."]}}